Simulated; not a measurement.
{"material": "amorphous SiO₂/largely crystalline HfO₂ with an oxide layer of 75% Dy and 25% Ba", "family": "dipole layers between amorphous silica and largely crystalline hafnia", "design": {"dopant": "Dy", "codopant": "Ba", "share": 25}, "added_cations_1e14_per_cm2": {"Ba": 1.81, "Dy": 5.44}, "method": "Learned potentials made this structure. NEP89 quenched the two films, and PET-MAD relaxed them, and then, with every mass set to 25 u, melted the middle of the stack at 5000 K, held it at 3200 K for 4.5 ps, cooled it to 1400 K in 9 ps and then to 100 K, and relaxed it. r²SCAN in our DFT code at 500 eV (PAW, Γ point, dipole correction) then relaxed it for up to 12 steps, towards 0.12 eV/Å. Atoms tagged 0 stayed where the potentials put them, and those tagged 2 moved as one body. The undoped stacks' and crystalline oxides' values were calculated beforehand in our DFT code, with the same PAW files. A threshold shift is the vacuum step of a blank, which is the same stack with a layer of HfO₂, less this stack's. The learned potential is poor for open 4f shells, so it melted Y in place of Dy, and only the DFT relaxation tells the two apart. There Dy is trivalent, with its 4f electrons held in the core, so their levels are left out of the gap.", "check_against_measurements": "This method missed its check: for six elements, differences between mean shifts were 0.32 V off, where 0.25 was allowed and predicting no change gives 0.44. That supports a large change's direction, and not its size. The other quantities are unchecked. No measured shift was compared for Ba. Measured with Dy alone, in other stacks: about −0.25 V from a 1 nm cap, of which an unknown share reached the interface (Van Elshocht et al., Journal of Vacuum Science and Technology B 27, 209, 2009).", "limits": "There is no silicon channel, gate metal or fixed charge, and the layer was put at the interface by hand. The potentials have no explicit long-range electrostatics. PET-MAD's energies favour large dipoles more than r²SCAN's do, so it probably exaggerates differences between layers. The slab's free faces can set its gap. The melt's height is fixed by an assumed volume for each oxide, which the added thickness mostly repeats.", "note": "This is one small glass. Its step scatters from glass to glass by 0.6 to 1.2 V, depending on the layer, so only the mean of many is a prediction. A state's shares are as our DFT code divides it among the atoms, and another division would give other shares.", "caution": "Some of these results are doubtful; see the notes after them.", "zero_of_the_shifts": "The blank only adds HfO₂ to HfO₂, which should shift nothing, yet its vacuum step lies 0.26 ± 0.05 V from that of the stack with no layer, for an unknown cause. So the zero of these shifts is unsure by about that much, and those from the blank were mostly more negative than the measured ones.", "threshold_shift_of_all_cells_V": {"mean": -0.667, "standard_error": 0.075, "cells": 128, "mean_from_the_stack_with_no_layer": -0.402}, "r2SCAN": {"vacuum_step_hafnia_less_silica_eV": -1.147, "slab_gap_eV": 3.556, "highest_filled_state_shares": {"O": 0.92, "Si": 0.01, "Hf": 0.0, "Ba": 0.03, "Dy": 0.04}, "lowest_empty_state_shares": {"O": 0.4, "Si": 0.0, "Hf": 0.6, "Ba": 0.0, "Dy": 0.0}, "threshold_shift_V": 0.6, "largest_force_left_eV_per_angstrom": 0.162, "dopants": {"Ba": {"effective_coordination_number": 5.92, "oxygen_bond_angstrom": 2.74, "share_of_its_oxygens_on_Si": 0.93, "share_of_its_oxygens_on_Hf": 0.13}, "Dy": {"effective_coordination_number": 4.98, "oxygen_bond_angstrom": 2.245, "share_of_its_oxygens_on_Si": 0.62, "share_of_its_oxygens_on_Hf": 0.46}}, "Si_O_Si_bridges": 38, "oxygens_on_one_Si": 20, "O_O_bonds": 0}, "structure_from_the_learned_potentials": {"cell_angstrom": [10.5, 10.5, 29.0], "elements": "O O Si Si O O O O O Si O O O Si Si Si O O Si O Si O O Si O Si O Si O O O O O O O Si Si O Si O Si Si Si O O O Si Si O Si O O O O Si O O Si O O O O O O Si O O O O O Si O Hf O O O O Hf Hf Hf O O O O O Hf O Hf O Hf O O O O Hf Hf O O Hf O O O Hf Hf Hf O O O O Hf O O Hf O O Hf Hf O O O O O O O O Hf O Hf O O O O Hf O O O Hf Hf O Hf O O Hf O O O Ba O O O Ba O Dy O O O Dy Dy Dy O O Dy Dy", "tags": "0101110001010011111010110011101101100000001000010100000110111011010100112212122211112121211122221212111212221122211211221221111211121221222112121111111111111111111", "positions_angstrom": [[4.548, 9.423, 6.075], [9.872, 3.42, 9.172], [1.286, 8.733, 8.684], [0.743, 2.603, 9.535], [0.088, 3.645, 15.678], [3.476, 0.425, 10.151], [8.358, 1.677, 8.245], [8.595, 7.397, 7.538], [8.01, 4.345, 7.35], [4.638, 6.547, 10.064], [7.079, 8.586, 5.585], [1.018, 1.542, 10.765], [4.397, 6.359, 8.462], [4.321, 5.8, 6.965], [3.793, 7.08, 14.878], [10.343, 8.594, 16.911], [8.8, 8.796, 9.854], [4.801, 5.792, 14.627], [7.673, 6.176, 11.117], [0.946, 1.65, 8.227], [9.318, 7.434, 9.021], [2.76, 8.645, 7.996], [5.909, 1.338, 9.476], [3.566, 2.39, 16.203], [8.089, 6.135, 5.359], [7.242, 4.876, 6.006], [7.544, 4.914, 12.053], [4.32, 1.668, 9.536], [8.844, 1.194, 14.722], [6.336, 0.711, 5.103], [4.02, 7.854, 10.727], [3.871, 5.3, 10.799], [6.229, 2.314, 7.142], [2.344, 6.782, 14.287], [3.88, 2.21, 17.84], [0.662, 1.818, 6.616], [0.393, 9.435, 6.009], [3.767, 2.085, 8.077], [6.037, 2.273, 5.545], [2.039, 2.406, 6.04], [8.977, 3.139, 7.814], [6.831, 1.205, 8.143], [1.983, 0.212, 10.9], [0.237, 0.528, 5.71], [6.647, 10.227, 7.522], [4.456, 2.57, 5.404], [3.451, 2.866, 6.66], [7.953, 9.05, 11.273], [1.895, 8.942, 5.568], [2.967, 3.976, 10.97], [9.952, 2.892, 6.531], [6.951, 3.549, 5.033], [3.434, 4.455, 6.942], [9.718, 8.455, 5.416], [8.378, 7.651, 5.951], [4.147, 2.836, 10.65], [1.827, 3.784, 9.833], [3.227, 8.516, 6.422], [6.435, 9.519, 11.258], [2.553, 3.858, 12.501], [2.401, 10.182, 12.339], [3.613, 6.975, 6.095], [7.85, 9.178, 14.421], [6.23, 6.433, 10.358], [6.135, 9.835, 6.025], [8.804, 6.177, 9.907], [0.512, 7.299, 8.861], [10.254, 5.679, 13.926], [0.296, 9.447, 7.622], [5.799, 5.492, 6.399], [8.048, 0.118, 13.714], [1.278, 9.506, 10.079], [1.51, 0.049, 22.437], [5.345, 8.804, 21.958], [9.244, 7.109, 19.914], [0.142, 0.053, 23.91], [1.292, 7.059, 20.258], [9.347, 1.799, 23.537], [1.509, 7.05, 22.436], [9.347, 8.798, 23.54], [1.272, 5.331, 18.294], [6.899, 0.09, 16.597], [3.023, 3.955, 16.236], [5.073, 2.569, 15.512], [5.39, 7.052, 23.916], [7.696, 6.955, 18.527], [8.202, 0.049, 23.965], [5.114, 5.237, 19.924], [2.622, 1.799, 22.153], [10.368, 5.332, 19.805], [3.92, 3.458, 20.085], [6.494, 1.863, 18.397], [0.142, 7.052, 23.91], [8.202, 3.55, 23.964], [4.094, 8.798, 23.541], [6.758, 7.05, 22.442], [3.828, 5.222, 18.315], [0.095, 5.305, 21.953], [7.006, 1.786, 15.665], [7.87, 1.8, 22.154], [2.454, 1.477, 15.554], [8.978, 1.713, 17.981], [7.806, 3.503, 18.596], [1.51, 3.55, 22.436], [5.162, 8.894, 19.906], [8.201, 7.049, 23.967], [5.39, 0.051, 23.914], [7.871, 5.3, 22.153], [6.632, 1.015, 13.753], [4.998, 1.736, 19.762], [7.872, 8.799, 22.154], [5.39, 3.551, 23.916], [4.094, 5.299, 23.542], [8.971, 5.259, 18.184], [1.261, 3.596, 20.296], [4.095, 1.798, 23.543], [7.696, 0.088, 18.546], [6.479, 6.97, 20.28], [0.095, 8.804, 21.953], [5.344, 5.304, 21.959], [3.948, 7.306, 19.669], [0.142, 3.551, 23.908], [2.949, 3.55, 23.964], [6.458, 8.735, 18.33], [9.218, 0.006, 19.909], [10.456, 1.716, 19.782], [6.501, 3.596, 20.303], [6.759, 0.048, 22.442], [6.544, 0.071, 20.282], [9.276, 3.475, 19.969], [6.436, 5.198, 18.413], [2.95, 0.049, 23.965], [2.535, 6.929, 18.32], [0.095, 1.804, 21.951], [2.623, 8.8, 22.15], [1.168, 0.021, 20.327], [9.346, 5.299, 23.538], [6.758, 3.55, 22.442], [5.343, 1.805, 21.958], [2.463, 3.598, 18.597], [1.071, 8.449, 18.067], [2.949, 7.049, 23.963], [0.003, 8.847, 19.875], [2.622, 5.3, 22.152], [1.131, 2.084, 18.198], [4.605, 8.398, 14.298], [5.596, 3.748, 12.777], [8.735, 10.182, 12.26], [8.076, 7.555, 11.974], [0.128, 9.823, 15.962], [0.126, 8.13, 13.599], [7.194, 6.731, 16.494], [0.299, 1.553, 16.159], [7.42, 3.668, 16.365], [4.064, 10.48, 19.622], [9.048, 8.841, 17.963], [6.36, 8.592, 15.789], [4.48, 9.298, 12.134], [5.244, 4.911, 16.509], [3.72, 7.241, 16.563], [10.161, 7.2, 16.184], [1.554, 4.647, 14.315], [9.156, 5.289, 15.71]]}, "structure_after_r2SCAN": {"cell_angstrom": [10.5, 10.5, 29.0], "elements": "O O Si Si O O O O O Si O O O Si Si Si O O Si O Si O O Si O Si O Si O O O O O O O Si Si O Si O Si Si Si O O O Si Si O Si O O O O Si O O Si O O O O O O Si O O O O O Si O Hf O O O O Hf Hf Hf O O O O O Hf O Hf O Hf O O O O Hf Hf O O Hf O O O Hf Hf Hf O O O O Hf O O Hf O O Hf Hf O O O O O O O O Hf O Hf O O O O Hf O O O Hf Hf O Hf O O Hf O O O Ba O O O Ba O Dy O O O Dy Dy Dy O O Dy Dy", "tags": "0101110001010011111010110011101101100000001000010100000110111011010100112212122211112121211122221212111212221122211211221221111211121221222112121111111111111111111", "positions_angstrom": [[4.548, 9.423, 6.075], [9.855, 3.419, 9.18], [1.286, 8.733, 8.684], [0.73, 2.606, 9.526], [0.35, 3.753, 15.178], [3.524, 0.579, 10.216], [8.358, 1.677, 8.245], [8.595, 7.397, 7.538], [8.01, 4.345, 7.35], [4.656, 6.559, 10.066], [7.079, 8.586, 5.585], [1.004, 1.554, 10.758], [4.397, 6.359, 8.462], [4.321, 5.8, 6.965], [4.146, 7.164, 14.465], [10.733, 8.593, 16.329], [8.908, 8.824, 9.712], [5.058, 5.835, 14.124], [7.718, 6.239, 11.179], [0.946, 1.65, 8.227], [9.335, 7.412, 8.988], [2.76, 8.645, 7.996], [5.944, 1.404, 9.483], [3.921, 2.422, 15.687], [8.089, 6.135, 5.359], [7.242, 4.876, 6.006], [7.825, 5.125, 12.304], [4.372, 1.767, 9.508], [9.116, 1.32, 14.32], [6.336, 0.711, 5.103], [4.235, 7.974, 10.634], [3.65, 5.496, 10.779], [6.229, 2.314, 7.142], [2.654, 6.973, 13.966], [4.286, 2.179, 17.301], [0.662, 1.818, 6.616], [0.393, 9.435, 6.009], [3.767, 2.085, 8.077], [6.037, 2.273, 5.545], [2.039, 2.406, 6.04], [8.977, 3.139, 7.814], [6.831, 1.205, 8.143], [2.011, 0.265, 10.891], [0.237, 0.528, 5.71], [6.647, 10.227, 7.522], [4.456, 2.57, 5.404], [3.451, 2.866, 6.66], [8.029, 9.175, 11.054], [1.895, 8.942, 5.568], [2.985, 4.047, 10.86], [9.952, 2.892, 6.531], [6.951, 3.549, 5.033], [3.434, 4.455, 6.942], [9.718, 8.455, 5.416], [8.378, 7.651, 5.951], [4.268, 3.078, 10.432], [1.828, 3.779, 9.762], [3.227, 8.516, 6.422], [6.552, 9.716, 10.948], [2.697, 3.709, 12.374], [2.45, 10.198, 12.301], [3.613, 6.975, 6.095], [8.357, 9.2, 14.099], [6.185, 6.129, 10.506], [6.135, 9.835, 6.025], [8.766, 6.197, 9.9], [0.512, 7.299, 8.861], [10.638, 5.77, 13.295], [0.296, 9.447, 7.622], [5.799, 5.492, 6.399], [8.348, 0.161, 13.413], [1.344, 9.531, 10.066], [1.995, 0.05, 21.863], [5.83, 8.804, 21.384], [9.727, 7.121, 19.35], [0.627, 0.054, 23.336], [1.787, 7.083, 19.694], [9.832, 1.799, 22.964], [1.994, 7.05, 21.862], [9.832, 8.798, 22.966], [1.719, 5.345, 17.752], [7.289, 0.059, 16.128], [3.345, 3.964, 15.815], [5.413, 2.689, 15.002], [5.875, 7.053, 23.342], [8.16, 6.95, 17.974], [8.687, 0.049, 23.392], [5.56, 5.254, 19.375], [3.107, 1.8, 21.58], [10.808, 5.328, 19.23], [4.398, 3.456, 19.531], [6.91, 1.913, 17.721], [0.628, 7.052, 23.337], [8.687, 3.55, 23.391], [4.579, 8.798, 22.967], [7.244, 7.05, 21.868], [4.26, 5.24, 17.797], [0.58, 5.306, 21.379], [7.297, 1.836, 15.325], [8.355, 1.8, 21.58], [2.839, 1.495, 15.022], [9.401, 1.724, 17.445], [8.266, 3.54, 18.033], [1.995, 3.55, 21.863], [5.633, 8.896, 19.343], [8.686, 7.049, 23.393], [5.875, 0.052, 23.341], [8.356, 5.301, 21.579], [6.859, 0.911, 13.475], [5.475, 1.752, 19.168], [8.358, 8.799, 21.58], [5.876, 3.552, 23.342], [4.579, 5.299, 22.968], [9.398, 5.27, 17.642], [1.726, 3.595, 19.742], [4.58, 1.798, 22.969], [8.17, 0.081, 17.99], [6.978, 6.977, 19.731], [0.58, 8.804, 21.38], [5.829, 5.304, 21.385], [4.437, 7.291, 19.169], [0.627, 3.551, 23.335], [3.434, 3.551, 23.391], [6.905, 8.701, 17.775], [9.695, 0.007, 19.358], [10.912, 1.722, 19.214], [6.98, 3.565, 19.729], [7.244, 0.049, 21.869], [7.02, 0.1, 19.697], [9.743, 3.486, 19.412], [6.874, 5.217, 17.891], [3.435, 0.049, 23.391], [2.972, 6.937, 17.845], [0.58, 1.805, 21.378], [3.108, 8.8, 21.576], [1.65, 0.026, 19.737], [9.831, 5.3, 22.965], [7.243, 3.55, 21.868], [5.828, 1.805, 21.384], [2.91, 3.605, 18.056], [1.478, 8.397, 17.463], [3.434, 7.05, 23.39], [0.472, 8.865, 19.299], [3.107, 5.3, 21.578], [1.537, 2.131, 17.614], [4.971, 8.476, 13.901], [5.819, 3.762, 12.459], [8.922, 10.298, 11.909], [7.991, 7.719, 11.83], [0.525, 9.864, 15.432], [0.486, 8.235, 13.059], [7.53, 6.694, 15.946], [0.666, 1.629, 15.584], [7.765, 3.748, 15.845], [4.557, 10.484, 19.036], [9.476, 8.857, 17.425], [6.744, 8.604, 15.329], [4.654, 9.52, 11.943], [5.681, 4.988, 15.998], [4.213, 7.285, 16.136], [10.444, 7.211, 15.608], [1.876, 4.83, 14.021], [9.366, 5.357, 14.928]]}, "notes_on_the_results": {"known_limit": "Where our DFT code holds a lanthanide's 4f shell in the core, it uses pslibrary's PAW files with an added f projector. That projector was set by agreement with VASP, so a repeat in VASP isn't wholly independent. "}, "run_times": ["melt and quench of 2 cells with the learned potential PET-MAD, 64 runs (163 atoms): 2,041 to 4,757 s each on 4 vCPUs (AMD EPYC, Intel Xeon).", "r²SCAN relaxation in our DFT code, 128 runs (163 atoms): 119 to 1,450 s each on 16 vCPUs (AMD EPYC, Intel Xeon).", "HSE06 single point in our DFT code, 4 runs (163 atoms): 458 to 1,595 s each on 16 vCPUs (AMD EPYC, Intel Xeon)."]}